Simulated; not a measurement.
{"formula": "(NH4)4P4S8·2H2O", "space_group": "Pbam", "property": "orbital make-up of the electronic states", "method": {"name": "r²SCAN+rVV10, with Löwdin's projections of the states", "program": "our DFT code", "known_error": "In our tests on 61 crystals, our DFT code and VASP agreed within 0.05 eV on a centre and 1 point on a share nine times in ten, but another choice of orbitals often changes a share by 10 to 60% of itself, and typically moves a centre by 0.1 eV, or by 0.3 for an early metal's d and 0.7 for a metal's p."}, "notes": ["Our DFT code projects the states on free atoms' orbitals, made orthogonal by Löwdin's method, and our own script averages over energy, so counts and shares are approximate.", "A shell's centre is the mean energy of the middle 80% of its filled states, over all its element's atoms, and its marks are the means around their 10% and 90% points. Its count includes its share of the bonds, so a formally empty shell has one too.", "What a shell has below the lowest energy that is counted, as in the 2s bands of N, O and F, is left out, so its count can be short.", "Energies are from the valence-band top, and states are counted down to −12 eV. A shell may have gaps between its marks, so its centre is a mean and needn't be a level. Weight in a distant band can pull a mark far out, and the centre too.", "The shares of the highest filled and the lowest empty state are means over any states that are degenerate with them. Those within 0.3 eV can differ, since a flatter band nearby can outweigh that state.", "The remaining notes are on the crystal's structure and ground state.", "In a crystal of molecules, the gap in r²SCAN+rVV10 was typically 35 to 45% narrower than by G₀W₀ in our tests."], "caution": "Some of these results are doubtful; see the notes after them.", "structure": {"cell": {"a": 8.143, "b": 14.008, "c": 8.645}, "sites": [["N", "4g", 0.1973, 0.1905, 0], ["N", "4h", 0.1151, 0.8415, 0.5], ["H", "4g", 0.0713, 0.1856, 0], ["H", "4g", 0.2382, 0.2607, 0], ["H", "4h", 0.2399, 0.8312, 0.5], ["H", "4h", 0.0918, 0.9133, 0.5], ["H", "8i", 0.065, 0.8088, 0.4044], ["H", "8i", 0.1843, 0.9105, 0.089], ["H", "8i", 0.2615, 0.655, 0.0967], ["P", "8i", 0.0808, 0.5675, 0.3661], ["O", "4g", 0.1498, 0.8729, 0], ["S", "8i", 0.0426, 0.3233, 0.2769], ["S", "8i", 0.1951, 0.0386, 0.2883]], "relaxed_in": "r²SCAN+rVV10", "starting_structure": "a measured one from the Crystallography Open Database"}, "values": {"filled_shells": {"N 2p": {"electrons_per_atom": 4.2, "centre_eV": -8.53, "lower_mark_eV": -8.8, "upper_mark_eV": -7.3}, "H 1s": {"electrons_per_atom": 0.4, "centre_eV": -8.53, "lower_mark_eV": -8.9, "upper_mark_eV": -6.7}, "P 3p": {"electrons_per_atom": 2.5, "centre_eV": -4.52, "lower_mark_eV": -8.7, "upper_mark_eV": -1.4}, "O 2p": {"electrons_per_atom": 5.0, "centre_eV": -5.24, "lower_mark_eV": -8.6, "upper_mark_eV": -2.9}, "S 3p": {"electrons_per_atom": 4.6, "centre_eV": -1.8, "lower_mark_eV": -4.9, "upper_mark_eV": -0.4}}, "shares_within_0.3_eV_of_the_valence_band_top_percent": {"S 3p": 83, "P 3p": 10, "H 1s": 2, "O 2p": 1, "N 2p": 1, "the rest": 3}, "shares_within_0.3_eV_of_the_conduction_band_bottom_percent": {"S 3p": 33, "P 3p": 28, "H 1s": 3, "the rest": 36}, "shares_of_the_highest_filled_state_percent": {"S 3p": 77, "P 3p": 16, "H 1s": 1, "O 2p": 1, "N 2p": 1, "the rest": 4}, "shares_of_the_lowest_empty_state_percent": {"S 3p": 34, "P 3p": 22, "H 1s": 4, "the rest": 40}}, "ground_state": {"method": "r²SCAN+rVV10", "program": "our DFT code", "energy_above_hull_meV_per_atom": 14, "magnetic_order": "none"}, "notes_on_the_results": {"notes": ["The rest of the states lies in shells that aren't named, such as most elements' outer s, or in no orbital, as between the atoms. At the lowest empty state it is so large that the named shells are a poor description."]}, "run_times": {"this_property": ["Our DFT code, r²SCAN+rVV10 single point with density of states (76 atoms, 3×3×3 k-mesh, 196-point k-mesh for the density of states): 1.9 min on 16 vCPUs (AMD EPYC)."]}}